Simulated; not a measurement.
{"formula": "FrNdCdSe3", "space_group": "Cmcm", "property": "relaxed structure and formation energy", "method": {"name": "r²SCAN+rVV10", "program": "our DFT code", "known_error": "On compounds with a large volume per atom in our tests, it missed measured formation enthalpies by 0.06 eV per atom and volumes by 1.7% on average."}, "notes": ["DFT took every step of the relaxation. No distortion of lower symmetry was looked for, except any that an order of spins or orbitals brings, so the crystal may be unstable against one.", "The values with spin–orbit coupling rest on a further run, with no atom moved. All the others leave it out.", "The hull is built from a list of measured and predicted phases of these elements, in the same method. Most of those were relaxed by a learned potential and then loosely by DFT, which in a few left the potential's cell as it was.", "A label such as Se1 counts that element's sites, in the structure's order.", "Our list of phases has no other structure of this formula, so none was compared.", "Nearly all the compounds of Fr from which the hull is built are copies of like elements' compounds, so a missing competing phase is likelier than usual.", "Nd is calculated as trivalent, with its 4f electrons held in the core, so their moment and levels are left out. Its PAW file is pslibrary's, regenerated with an added f projector that was set by agreement with VASP.", "Holding 4f in the core leaves false steps in formation energy from one lanthanide to the next. The energy above the hull mostly cancels these steps. A frozen 4f shell overstates the lanthanides' contraction. In our r²SCAN tests against measured cells, insulators' volumes were typically 2% too large with Pr or Nd and 1 to 2% too small with Dy to Tm, against 0.5% too large with Y, La or Lu.", "Francium has no stable isotope, so this crystal is radioactive.", "The gap in r²SCAN+rVV10 is usually too narrow, but the 4f levels that are left out, above all Pr's and Tb's, can really lie inside a wide gap, and make the real one narrower still.", "With spin–orbit coupling a gap in r²SCAN+rVV10 is usually too narrow, so it needn't be nearer the real one than the gap without.", "Its values with spin–orbit coupling are our DFT code's without it, plus the changes that VASP finds in r²SCAN, since our DFT code can't add it with our PAW files that hold 4f electrons in the core."], "structure": {"cell": {"a": 4.355, "b": 16.097, "c": 11.362}, "sites": [["Fr", "4c", 0, 0.2581, 0.25], ["Nd", "4a", 0, 0, 0], ["Cd", "4c", 0, 0.5417, 0.25], ["Se", "4c", 0, 0.9419, 0.25], ["Se", "8f", 0, 0.3783, 0.5504]], "relaxed_in": "r²SCAN+rVV10", "before_relaxation": {"source": "a guess, made by putting other elements into another crystal's structure, with its cell estimated from like compounds, by learned potentials and a fit to DFT's volumes", "space_group": "Cmcm", "cell": {"a": 4.416, "b": 16.23, "c": 11.472}, "sites": [["Fr", "4c", 0, 0.2544, 0.25], ["Nd", "4a", 0, 0, 0], ["Cd", "4c", 0, 0.536, 0.25], ["Se", "4c", 0, 0.9374, 0.25], ["Se", "8f", 0, 0.3807, 0.5531]]}}, "values": {"formation_energy_eV_per_atom": -1.585, "energy_above_hull_meV_per_atom": 0, "band_gap_eV": 2.41, "gap_is_direct": true, "least_direct_gap_eV": 2.41, "density_g_per_cm3": 5.98, "volume_Å3_per_atom": 33.19, "magnetic_order_without_4f_moments": "none", "formation_energy_with_spin_orbit_eV_per_atom": -1.581, "band_gap_with_spin_orbit_eV": 2.27, "least_direct_gap_with_spin_orbit_eV": 2.27, "dimensions_of_bonding": 3, "is_polar": false, "nearest_neighbours_Å": {"Cd–Se": 2.61, "Nd–Se": 2.98, "Fr–Se": 3.67}, "neighbours": {"Fr": "8 Se (2 at 3.67, 4 at 3.84 and 2 at 3.92 Å)", "Nd": "6 Se (4 at 2.98 and 2 at 2.99 Å) [NdSe₆ octahedron, angles 86 to 94°]", "Cd": "4 Se (2 at 2.61 and 2 at 2.71 Å) [CdSe₄ tetrahedron, angles 107 to 121°]", "Se1": "2 Cd at 2.71 Å (107° apart), 2 Nd at 2.99 Å and 2 Fr at 3.67 Å", "Se2": "1 Cd at 2.61 Å, 2 Nd at 2.98 Å and 3 Fr (2 at 3.84 and 1 at 3.92 Å)"}, "shortest_distances_of_other_pairs_Å": {"Nd–Cd": 3.64}, "lowest_mixture_of_other_formulas": [{"formula": "Fr2Cd3Se4", "space_group": "Ibam", "share_of_atoms": 0.5, "formation_energy_eV_per_atom": -1.028, "structure_is_by_analogy": true}, {"formula": "Nd2Se3", "space_group": "Pnma", "share_of_atoms": 0.278, "formation_energy_eV_per_atom": -2.229, "structure_is_by_analogy": true}, {"formula": "FrNdSe2", "space_group": "P6_3/mmc", "share_of_atoms": 0.222, "formation_energy_eV_per_atom": -1.989, "structure_is_by_analogy": true}], "energy_above_that_mixture_meV_per_atom": -10}, "notes_on_the_results": {"notes": ["Through its 6 Se, Nd shares edges with 2 Nd and 4 Cd, and corners with 2 Nd (Nd–Se–Nd 144°). Through its 4 Se, Cd shares edges with 4 Nd, and corners with 2 Cd (Cd–Se–Cd 107°). That count leaves out Fr.", "The formation energy is relative to bcc Fr (a calculated form, as the solid has never been made), double hcp Nd, hcp Cd and trigonal Se.", "The relaxed crystal is itself among the listed phases, one built by analogy with a form of CsCeCdSe₃.", "No moments survive from a start with parallel spins.", "The band gap is direct, at Γ.", "In VASP's r²SCAN, the gap with spin–orbit coupling is 2.32 eV, against 2.46 eV without it. Its band edges weren't searched for again with spin–orbit coupling, so its gap with that may be too wide."]}, "run_times": {"relaxation_and_ground_state": ["Our DFT code, r²SCAN+rVV10 single point, 2 runs (12 atoms): 94 s (120 k-points) and 2.0 min (24 k-points, spin-polarised) on 4 vCPUs (Intel Xeon).", "Our DFT code, r²SCAN+rVV10 relaxation (12 atoms, 24 k-points, 8 steps): 7.5 min on 4 vCPUs (Intel Xeon).", "Our DFT code, r²SCAN+rVV10 single point with band energies (12 atoms, 24 k-points, bands at 49 k-points): 9 s on 16 vCPUs (AMD EPYC).", "Our DFT code, r²SCAN+rVV10 single point with band energies (12 atoms, 24 k-points, bands at 4 k-points): 49 s on 4 vCPUs (Intel Xeon)."]}}